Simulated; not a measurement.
{"formula": "YPdSi3", "space_group": "I4mm", "property": "orbital make-up of the electronic states", "method": {"name": "r²SCAN, with Löwdin's projections of the states", "program": "our DFT code", "known_error": "In our tests on 61 crystals, our DFT code and VASP agreed within 0.05 eV on a centre and 1 point on a share nine times in ten, but another choice of orbitals often changes a share by 10 to 60% of itself, and typically moves a centre by 0.1 eV, or by 0.3 for an early metal's d and 0.7 for a metal's p."}, "notes": ["Our DFT code projects the states on free atoms' orbitals, made orthogonal by Löwdin's method, and our own script averages over energy, so counts and shares are approximate.", "A shell's centre is the mean energy of the middle 80% of its filled states, over all its element's atoms, and its marks are the means around their 10% and 90% points. Its count includes its share of the bonds, so a formally empty shell has one too.", "Energies are from the Fermi level, and states are counted down to −12 eV, or −17 for Y 4d and Si 3p. A shell may have gaps between its marks, so its centre is a mean and needn't be a level. Weight in a distant band can pull a mark far out, and the centre too.", "Densities of states are of both spins, and are converged to about 5%, except beside narrow peaks and in dips. Those at the Fermi level are averaged over about 0.1 eV, so beside a steep edge they take in its tail.", "The rest of the states lies in shells that aren't named, such as most elements' outer s, or in no orbital, as between the atoms. Most metals' empty p shells aren't projected on, so their neighbours' counts and shares take in part of that weight.", "The d shell of Y is wide enough to take in part of the neighbours' states, so its weight in the filled states and at the Fermi level can be too high."], "caution": "The crystal's structure or ground state is in some doubt; see the notes after the results.", "values": {"filled_shells": {"Y 4d": {"electrons_per_atom": 2.1, "centre_eV": -3.38, "lower_mark_eV": -8.8, "upper_mark_eV": -0.7}, "Pd 4d": {"electrons_per_atom": 9.2, "centre_eV": -4.97, "lower_mark_eV": -6.6, "upper_mark_eV": -3.0}, "Si 3p": {"electrons_per_atom": 2.8, "centre_eV": -4.45, "lower_mark_eV": -9.1, "upper_mark_eV": -1.1}}, "states_at_the_fermi_level_per_eV_per_atom": 0.3, "mean_states_per_eV_per_atom_in_ranges_from_the_fermi_level": {"−1.5 to 0 eV": 0.3, "−0.3 to 0 eV": 0.3, "0 to 0.3 eV": 0.25, "0 to 1.5 eV": 0.37}, "shares_at_the_fermi_level_percent": {"Si 3p": 47, "Y 4d": 22, "Pd 4d": 9, "the rest": 23}, "states_at_the_fermi_level_per_eV_per_atom_of_its_element": {"Y 4d": 0.32, "Pd 4d": 0.13, "Si 3p": 0.23}}, "structure": {"cell": {"a": 4.244, "c": 9.566}, "sites": [["Y", "2a", 0, 0, 0], ["Pd", "2a", 0, 0, 0.3557], ["Si", "2a", 0, 0, 0.6018], ["Si", "4b", 0, 0.5, 0.2368]], "relaxed_in": "r²SCAN", "starting_structure": "a calculated one from the Alexandria database"}, "ground_state": {"method": "r²SCAN", "program": "our DFT code", "energy_above_hull_meV_per_atom": 106, "magnetic_order": "none"}, "notes_on_the_results": {"notes": ["Within 1.5 eV of the Fermi level the density of states, per eV and atom and averaged over about 0.1 eV, is highest (0.66) at +1.45 eV. Within 1.5 eV of the Fermi level it is lowest (0.22) at +0.30 eV.", "The remaining notes are on the crystal's structure and ground state.", "Another structure of this formula, one built by analogy in space group Cmmm, lies 50 meV per atom below the crystal."]}, "run_times": {"this_property": ["Our DFT code, r²SCAN single point with density of states (5 atoms, 9×9×9 k-mesh, 17×17×17 k-mesh for the density of states): 45 s on 4 vCPUs (Intel Xeon)."]}}